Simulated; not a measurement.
{"formula": "AcAmZr2O7", "space_group": "Imma", "property": "effective masses", "method": {"name": "r²SCAN without spin–orbit coupling or phonons, as the bare bands' conductivity masses, averaged over each edge's carriers at 300 K", "program": "The DFT code and BoltzTraP2 26.3.1"}, "notes": ["A carrier's mass is the harmonic mean over directions.", "The distance to the next band is the least at one k-point, among the states within 0.1 eV of the edge.", "A density-of-states mass is that of one band with both spins which would hold as many carriers.", "The moments are held in their order, which a real crystal may have lost at 300 K. Another order, even of nearly the same energy, can halve or double a heavy mass.", "Values are capped at 50 mₑ. A heavier mass is only rough, and the interpolation's noise can make it far too light.", "In reality an actinide's 5f bands are much changed by spin–orbit coupling and by correlation, which are left out, so the figures for any edge that is made of them are only a rough guide.", "Coordinates of k are in the reciprocal axes of the conventional cell.", "The remaining notes are on the crystal's structure and ground state.", "Nearly all the compounds of Am from which the hull is built are copies of like elements' compounds, so a missing competing phase is likelier than usual.", "A partly filled 5f shell has several states in r²SCAN, and a calculation can end in one that is up to 0.1 eV per atom above the lowest, with another gap and another ranking of the magnetic orders. In our tests against measurement, r²SCAN bound trivalent americium too weakly, by about 0.8 eV for each Am atom, and tetravalent by 0.4. So it can make americium divalent where it really isn't.", "The ground state's moments on americium are the spins alone, without the orbital moments that spin–orbit coupling brings. In trivalent americium, the usual kind, the orbital moment cancels the spin, so americium may really have no moment.", "r²SCAN puts the filled 5f levels of americium too high and the empty ones too low, so the real gap may be much wider than r²SCAN's, as it was by 1.5 to 2 eV in our tests of three dioxides.", "With spin–orbit coupling a gap in r²SCAN is usually too narrow, so it needn't be nearer the real one than the gap without.", "r²SCAN can choose the wrong magnetic order, or give one to a crystal that really has none."], "caution": "Some of these results are doubtful; see the notes after them.", "structure": {"cell": {"a": 7.666, "b": 7.653, "c": 10.857}, "sites": [["Ac", "4c", 0.25, 0.25, 0.25], ["Am", "4a", 0, 0, 0], ["Zr", "4b", 0, 0, 0.5], ["Zr", "4d", 0.25, 0.25, 0.75], ["O", "4e", 0, 0.25, 0.1114], ["O", "4e", 0, 0.25, 0.4202], ["O", "4e", 0, 0.25, 0.8316], ["O", "16j", 0.2071, 0.0448, 0.6239]], "relaxed_in": "r²SCAN", "starting_structure": "a guess, made by putting other elements into another crystal's structure, with its cell estimated from like compounds, by learned potentials and a fit to DFT's volumes"}, "values": {"electron_mass_mₑ": 19, "electron_masses_by_direction_mₑ": {"along b": 12, "along a": 17, "along c": "over 50"}, "electron_density_of_states_mass_mₑ": 9.1, "effective_density_of_conduction_states_at_300_K_per_cm3": 6.9e+20, "conduction_bottom_at": "zone-boundary point k = (0, 0.5, 0.5)", "distance_to_the_next_conduction_band_of_its_spin_eV": 0.0, "distance_to_the_conduction_bottom_of_the_other_spin_eV": 1.65, "hole_mass_mₑ": 6.4, "hole_masses_by_direction_mₑ": {"along b": 2.2, "along a": 45, "along c": "over 50"}, "hole_density_of_states_mass_mₑ": 7.3, "effective_density_of_valence_states_at_300_K_per_cm3": 5e+20, "valence_top_at": "near k = (0.43, 0, 0.05)", "distance_to_the_next_valence_band_of_its_spin_eV": 0.09, "distance_to_the_valence_top_of_the_other_spin_eV": 2.02}, "ground_state": {"method": "r²SCAN", "program": "dft", "energy_above_hull_meV_per_atom": 4, "magnetic_order": "ferromagnetic", "kind_of_order_is_decided_in_this_method": false}, "notes_on_the_results": {"notes": ["Electrons, whose edge lies at the zone-boundary point k = (0, 0.5, 0.5): 12.0 mₑ along b, 17.4 along a and 50 along c, with a harmonic mean of 18.7. Their density-of-states mass, that of one band with both spins which would hold as many carriers as all their valleys do, is 9.12 mₑ. At the edge's own wavevector, the next band of its spin lies 0.07 eV higher. Among the states within 0.1 eV of the edge, that vertical distance falls to zero. The other spin's edge lies about 1.65 eV higher.", "Holes, whose edge lies at a point near k = (0.43, 0, 0.05): 2.25 mₑ along b, 45.0 along a and 250 along c, with a harmonic mean of 6.38. Their density-of-states mass, that of one band with both spins which would hold as many carriers as all their valleys do, is 7.31 mₑ. At the edge's own wavevector, the next band of its spin lies 0.15 eV lower. Among the states within 0.1 eV of the edge, that vertical distance falls to about 0.09 eV. The other spin's edge lies about 2.02 eV lower.", "The gap of these bands, 0.69 eV, is well under HSE06's, 3.21, so their edges may be other states than the real ones, or have other shapes.", "The remaining notes are on the crystal's structure and ground state.", "The magnetic order is undecided, since the lowest states are too close to rank with confidence."], "on_the_method": {"known_error": "We have no test on magnets or on bands as narrow as its electrons' and holes', whose masses depend strongly on the functional, and whose real carriers often hop as small polarons."}}, "run_times": {"this_property": ["r²SCAN single point with band energies, 5 runs (22 atoms, 128 k-points, spin-polarised): from 41 s (bands at 1 k-point) to 3.0 min (bands at 320 k-points) on 16 vCPUs (Intel Xeon), summing to 9.2 min.", "BoltzTraP2, band interpolation and Boltzmann transport (22 atoms, 7 bands, 245 irreducible k-points): 5 s on 4 vCPUs (AMD EPYC).", "Together these used 2.5 vCPU-hours."]}}